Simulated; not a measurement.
{"formula": "K3Rh3NpS8", "space_group": "R-3m", "property": "altermagnetism and spin splitting", "method": {"name": "r²SCAN", "program": "dft", "known_error": "Its classing of a given order agreed with a second analysis for all 137 antiferromagnets in our tests, so it is as sure as the calculated order and structure."}, "notes": ["These values belong to the calculated collinear order, which may well not be the real one, and another order would have others.", "The values leave out spin–orbit coupling.", "The remaining notes are on the crystal's structure and ground state.", "A partly filled 5f shell has several states in r²SCAN, and a calculation can end in one that is up to 0.1 eV per atom above the lowest, with another gap and another ranking of the magnetic orders.", "The moments on neptunium are the spins alone, without the orbital moment, which opposes the spin and is usually as large or larger. The real moments on neptunium, and their order, may be quite different, or they may vanish.", "r²SCAN puts the filled 5f levels of neptunium too high and the empty ones too low, so the real gap may be much wider than r²SCAN's.", "r²SCAN can choose the wrong magnetic order, or give one to a crystal that really has none."], "values": {"is_altermagnet": false, "largest_spin_moment_within_a_sphere_μB": 2.87}, "structure": {"cell": {"a": 7.219, "c": 21.802}, "sites": [["K", "9d", 0.5, 0, 0.5], ["Rh", "9e", 0.5, 0, 0], ["Np", "3a", 0, 0, 0], ["S", "6c", 0, 0, 0.2787], ["S", "18h", 0.1508, 0.8492, 0.6028]], "relaxed_in": "r²SCAN", "starting_structure": "a calculated one from the Alexandria database"}, "ground_state": {"method": "r²SCAN", "program": "dft", "energy_above_hull_meV_per_atom": 47, "magnetic_order": "antiferromagnetic"}, "notes_on_the_results": {"notes": ["In the calculated order, spins are opposed in 2/3 of the Np–Np pairs at 7.22 Å and in 1/3 at 8.38 Å. The real crystal's pattern can be another.", "It isn't an altermagnet, since a translation takes one spin's atoms to the other's, which makes the two spins' bands the same at every k-point. None of the orders that were searched is one."]}}